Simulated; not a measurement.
{"formula": "HfFeZn11", "space_group": "C2/m", "property": "altermagnetism and spin splitting", "method": {"name": "r²SCAN", "program": "dft", "known_error": "Its classing of a given order agreed with a second analysis for all 137 antiferromagnets in our tests, so it is as sure as the calculated order and structure."}, "notes": ["The values leave out spin–orbit coupling.", "The remaining notes are on the crystal's structure and ground state.", "r²SCAN puts the magnetic metals Cr, Fe and Co too low in energy beside many of their compounds, so one that has been made can seem unstable, most of all where that element is among its competing phases.", "r²SCAN can give a metal moments that are too large, or that the real one lacks, and can choose the wrong order."], "values": {"is_altermagnet": false, "largest_spin_moment_within_a_sphere_μB": 2.52}, "structure": {"cell": {"a": 5.055, "b": 12.295, "c": 6.464, "beta": 111.77}, "sites": [["Hf", "2a", 0, 0, 0], ["Fe", "2c", 0, 0, 0.5], ["Zn", "2d", 0, 0.5, 0.5], ["Zn", "4e", 0.25, 0.25, 0], ["Zn", "8j", 0.1081, 0.3943, 0.2127], ["Zn", "8j", 0.1601, 0.1715, 0.3553]], "relaxed_in": "r²SCAN", "starting_structure": "a calculated one from the Alexandria database"}, "ground_state": {"method": "r²SCAN", "program": "dft", "energy_above_hull_meV_per_atom": 35, "magnetic_order": "antiferromagnetic"}, "notes_on_the_results": {"notes": ["In the calculated order, spins are parallel out to 5.05 Å, and opposed in all of the Fe–Fe pairs at 6.46 Å and in all at 6.56 Å. The real crystal's pattern can be another.", "It isn't an altermagnet, since a translation takes one spin's atoms to the other's, which makes the two spins' bands the same at every k-point. None of the orders that were searched is one."]}}